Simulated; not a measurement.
{"formula": "BaAg2SiF8", "space_group": "P2/m", "property": "relaxed structure and formation energy", "method": {"name": "r²SCAN", "program": "dft", "known_error": "On oxides and halides in our tests, it missed measured formation enthalpies by 0.07 eV per atom and volumes by 1% on average. Its competing phases and elements may have used one too. Put on one zero, their energies agreed within 0.13 meV per atom in nine of ten, but about one magnetic run in fifty ended in another state."}, "notes": ["A learned potential took the relaxation's first steps, and DFT finished it. No distortion of lower symmetry was looked for, except any that an order of spins or orbitals brings, so the crystal may be unstable against one.", "The hull is built from a list of measured and predicted phases of these elements, in the same method. Most of those were relaxed by a learned potential and then loosely by DFT, which in a few left the potential's cell as it was.", "In our tests the cohesive energies of 22 transition metals missed by 0.4 eV per atom on average, and a compound carries its elements' errors in proportion.", "A label such as F1 counts that element's sites, in the structure's order.", "Our list of phases has no other structure of this formula, so none was compared.", "r²SCAN puts Cu's and Ag's filled d levels too high, so such a compound's gap is typically 1 to 2 eV too narrow, and can close."], "values": {"formation_energy_eV_per_atom": -2.852, "energy_above_hull_meV_per_atom": 95, "cohesive_energy_eV_per_atom": 4.48, "band_gap_eV": 2.7, "gap_is_direct": true, "least_direct_gap_eV": 2.7, "density_g_per_cm3": 4.97, "volume_Å3_per_atom": 14.85, "magnetic_order": "none", "dimensions_of_bonding": 3, "is_polar": false, "nearest_neighbours_Å": {"Si–F": 1.69, "Ag–F": 2.36, "Ba–F": 2.64}, "neighbours": {"Ag": "6 F (2 at 2.36, 2 at 2.45 and 2 at 2.67 Å) [2 more F at 3.12 Å]", "Ba": "8 F (2 at 2.64, 2 at 2.65 and 4 at 2.75 Å)", "Si": "6 F (2 at 1.69 and 4 at 1.70 Å) [SiF₆ octahedron]", "F1": "2 Ag at 2.36 Å (110° apart) and 2 Ba at 2.64 and 2.65 Å", "F2": "1 Si at 1.69 Å and 2 Ag at 2.45 Å", "F3": "1 Si at 1.70 Å, 1 Ag at 2.67 Å and 1 Ba at 2.75 Å"}, "shortest_distances_of_other_pairs_Å": {"Ag–Ag": 3.53, "Ag–Si": 3.69, "Ba–Si": 3.7, "Ag–Ba": 3.77}, "lowest_mixture_of_other_formulas": [{"formula": "BaSiF6", "space_group": "R-3m", "share_of_atoms": 0.667, "formation_energy_eV_per_atom": -3.841, "structure_is_from": "the Materials Project"}, {"formula": "AgF", "space_group": "P6_3/mmc", "share_of_atoms": 0.333, "formation_energy_eV_per_atom": -1.159, "structure_is_from": "our own calculations"}], "energy_above_that_mixture_meV_per_atom": 95}, "structure": {"cell": {"a": 4.497, "b": 7.4, "c": 5.421, "beta": 98.99}, "sites": [["Ag", "2i", 0, 0.2618, 0], ["Ba", "1g", 0.5, 0, 0.5], ["Si", "1h", 0.5, 0.5, 0.5], ["F", "2m", 0.0488, 0, 0.7603], ["F", "2n", 0.1703, 0.5, 0.302], ["F", "4o", 0.375, 0.3348, 0.677]], "relaxed_in": "r²SCAN", "before_relaxation": {"source": "a calculated one from the Alexandria database", "space_group": "P2/m", "cell": {"a": 4.6, "b": 7.478, "c": 5.596, "beta": 98.02}, "sites": [["Ag", "2i", 0, 0.2603, 0], ["Ba", "1g", 0.5, 0, 0.5], ["Si", "1h", 0.5, 0.5, 0.5], ["F", "2m", 0.0343, 0, 0.7563], ["F", "2n", 0.1838, 0.5, 0.2965], ["F", "4o", 0.3649, 0.3341, 0.6681]]}}, "notes_on_the_results": {"notes": ["Through its 6 F, Ag shares edges with 2 Ag and 2 Ba, and corners with 2 Ba and 4 Si. Through its 8 F, Ba shares edges with 4 Ag, 2 Ba and 2 Si, and corners with 4 Ag. Through its 6 F, Si shares edges with 2 Ba, and corners with 8 Ag.", "The formation energy is relative to fcc Ag, bcc Ba, diamond Si and F₂ molecules.", "The AgF in the mixture lies 20 meV per atom below a measured form, which is in space group Fm-3m (COD 9008598).", "No moments survive from a start with parallel spins.", "The band gap is direct, at Γ."]}, "run_times": {"relaxation_and_ground_state": ["The learned potential PET-MAD, first guess at the structure, which DFT may not use (12 atoms): 12 s on 4 vCPUs (AMD EPYC).", "r²SCAN single point, 2 runs (12 atoms): 19 s (48 k-points, spin-polarised) and 20 s (224 k-points) on 4 vCPUs (AMD EPYC).", "r²SCAN relaxation (12 atoms, 48 k-points, 7 steps): 18 s on 4 vCPUs (AMD EPYC).", "r²SCAN single point with band energies (12 atoms, 60 k-points, bands at 115 k-points): 13 s on 16 vCPUs (AMD EPYC).", "r²SCAN single point with band energies (12 atoms, 60 k-points, bands at 5 k-points): 12 s on 4 vCPUs (AMD EPYC).", "Together these used 8.9 vCPU-minutes."]}}